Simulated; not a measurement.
{"formula": "Cs2AgBiCl6", "space_group": "Fm-3m", "property": "lattice thermal conductivity", "of": {"temperature_K": 300}, "method": {"name": "the phonons' Boltzmann equation by relaxation times, with three-phonon and isotope scattering, and wave-like tunnelling between branches, on forces from r²SCAN+rVV10", "program": "The DFT code and phono3py 4.13, with our own scripts for the force constants", "known_error": "In our tests near 300 K, some in PBEsol, crystals that were too anharmonic for this method or had imaginary modes came out at 0.3 to 4 times the measured value."}, "notes": ["The vibrations are calculated without spin–orbit coupling, which can shift them with such heavy atoms.", "The remaining notes are on the crystal's structure and ground state.", "r²SCAN+rVV10 puts Cu's and Ag's filled d levels too high, so such a compound's gap is typically 1 to 2 eV too narrow, and can close.", "With spin–orbit coupling a gap in r²SCAN+rVV10 is usually too narrow, so it needn't be nearer the real one than the gap without."], "caution": "Some of these results are doubtful; see the notes after them.", "structure": {"cell": {"a": 10.719}, "sites": [["Cs", "8c", 0.25, 0.25, 0.25], ["Ag", "4a", 0, 0, 0], ["Bi", "4b", 0.5, 0.5, 0.5], ["Cl", "24e", 0.2486, 0, 0]], "relaxed_in": "r²SCAN+rVV10", "starting_structure": "a measured one from the Crystallography Open Database"}, "values": {"conductivity_W_per_m_K": null}, "ground_state": {"method": "r²SCAN+rVV10", "program": "dft", "energy_above_hull_meV_per_atom": 0, "magnetic_order": "none"}, "notes_on_the_results": {"notes": ["The conductivity isn't settled, since the fitted force constants give imaginary phonons, among them one of 12i cm⁻¹ at Γ, with 100% of its kinetic energy on Cl, so the crystal may be unstable at 0 K in this method, though the error from the fit or the k-points can be as large in a soft mode.", "With the imaginary modes simply left out, phono3py gives 0.43 W/(m K) at 300 K, as a mean over directions. That is by relaxation times and tunnelling, and without four-phonon scattering. It may be far off, and counts as no value. In our test in DFT, five real crystals with modes of up to 110i cm⁻¹ came out at 0.3 to 1.9 times their measured conductivities.", "In its harmonic spectrum, by frozen waves, a mode at Γ or on the zone's boundary is too soft, beside the calculation's noise, to be sure of its frequency or that it's real."]}, "run_times": {"this_property": ["Drawing of randomly displaced supercells: 1 s on 4 vCPUs (Intel Xeon).", "r²SCAN+rVV10 single point, 38 runs: from 14 s (40 atoms, 2 k-points) to 30 s (50 atoms, 2 k-points) on 4 vCPUs (AMD EPYC), summing to 12 min.", "r²SCAN+rVV10 single point, 18 runs: from 8 s (40 atoms, 4 k-points) to 18 s (50 atoms, 2×2×2 k-mesh) on 16 vCPUs (AMD EPYC), summing to 3.4 min.", "r²SCAN DFPT permittivity and Born charges with their ground state (10 atoms, 3×3×3 k-mesh, further k-points of its own for the field's response): 25 s on 4 vCPUs (AMD EPYC).", "phono3py, harmonic phonons, after a fit of force constants to given forces (10 atoms, 729 q-points): 8 s on 16 vCPUs (Intel Xeon).", "phono3py, phonon Boltzmann transport by relaxation times with three-phonon scattering, after a fit of force constants to given forces (10 atoms, 729 q-points): 31 s on 16 vCPUs (AMD EPYC).", "Together these used 1.9 vCPU-hours."]}}